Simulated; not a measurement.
{"formula": "Fe3Pd4Cu2", "space_group": "C2/m", "property": "magnetic ground state among collinear orders", "method": {"name": "r²SCAN", "program": "dft", "known_error": "On metals of V to Ni other than oxides and halides in our tests, it told rightly whether a magnet has a net moment or is an antiferromagnet in 82 of 96, made strong magnets' net moments 14% too large on average, and gave moments to 13 of 22 that have no magnetic order. Its competing phases and elements may have used any of our builds. Put on one zero, their energies agreed within 0.13 meV per atom in nine of ten, but about one magnetic run in fifty ended in another state."}, "notes": ["The moments are spins alone, and a site's is that within a sphere whose radius is about 0.4 of its atom's shortest bond.", "A label such as Fe1 counts that element's sites, in the structure's order.", "Moments that are too large can reverse the polarisation's sign, as they do in iron.", "r²SCAN puts the magnetic metals Cr, Fe and Co too low in energy beside many of their compounds, so one that has been made can seem unstable, most of all where that element is among its competing phases.", "In our tests r²SCAN made most magnetic metals' net moments too large, a few by over half. A weak moment can be several times too large, and even a large one may not be real."], "caution": "Some of these results are doubtful; see the notes after them.", "values": {"magnetic_order": "ferromagnetic", "kind_of_order_is_decided_in_this_method": true, "net_moment_μB_per_formula_unit": 10.77, "magnetisation_T": 1.04, "site_moments_μB": {"Fe1": 3.31, "Fe2": 3.31, "Pd1": 0.29, "Pd2": 0.31, "Cu": 0.06}, "spin_polarisation_at_fermi_level_percent": -48, "list_of_orders": [{"order": "parallel spins", "energy_meV_per_magnetic_atom": 0}, {"order": "spins opposed in none of the Fe1–Fe1 pairs at 2.71 Å, all of the Fe2–Fe2 pairs at 3.60 Å, none of the Fe1–Fe2 pairs at 3.73 Å and none at 4.58 Å", "energy_meV_per_magnetic_atom": 89}, {"order": "spins opposed in none of the Fe1–Fe1 pairs at 2.71 Å, all of the Fe2–Fe2 pairs at 3.60 Å, none of the Fe1–Fe2 pairs at 3.73 Å and all at 4.58 Å", "energy_meV_per_magnetic_atom": 105}, {"order": "spins opposed in all of the Fe1–Fe1 pairs at 2.71 Å, none of the Fe2–Fe2 pairs at 3.60 Å, all of the Fe1–Fe2 pairs at 3.73 Å and half at 4.58 Å", "energy_meV_per_magnetic_atom": 226}]}, "structure": {"cell": {"a": 13.736, "b": 2.71, "c": 8.059, "beta": 126.33}, "sites": [["Fe", "2a", 0, 0, 0], ["Fe", "4i", 0.3371, 0, 0.3404], ["Pd", "4i", 0.0082, 0, 0.68], ["Pd", "4i", 0.332, 0, 0.6797], ["Cu", "4i", 0.3245, 0, 0.9931]], "relaxed_in": "r²SCAN", "starting_structure": "a calculated one from the Alexandria database"}, "ground_state": {"method": "r²SCAN", "program": "dft", "energy_above_hull_meV_per_atom": 63}, "notes_on_the_results": {"notes": ["By their coarse meshes of k-points, the list's energies can be several meV off.", "The polarisation is averaged over about 0.1 eV, and is negative since it favours the minority spin.", "The crystal's relaxation moved far from the starting structure.", "This is the lowest state found from 19 collinear starts. The list's distances and energies, per Fe, are from rougher runs with fewer k-points, on the structure relaxed from parallel spins. With the two compared states relaxed and with the full k-points, the best other state of short period (spins opposed in none of the Fe1–Fe1 pairs at 2.71 Å, none of Fe2–Fe2 at 3.60 Å, none of Fe1–Fe2 at 3.73 Å and all at 4.58 Å) lies 110 meV per Fe higher. An order that turns over less often, as with two layers up and two down, or unevenly, as with one spin in four, lies closer to parallel spins, at +89 meV per Fe in the rougher runs, but isn't counted as the best other state. The list leaves out further states, from +112 up."]}}